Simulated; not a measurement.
{"formula": "Li4(OH)3Br", "space_group": "P2_1/m", "property": "large polarons", "method": {"name": "r²SCAN, by Fröhlich's model and Feynman's solution of it, from the band masses, the Born charges and the vibrations at Γ", "program": "dft", "known_error": "In our tests on six simple semiconductors and halides, the electrons' coupling lay within 20% of the value that follows from measurements in five (listed by Devreese, arXiv:cond-mat/0004497) and was half of it in CuCl (whose measured phonon we took from memory), and holes, edges of d or f bands and compounds of Pb, Bi or Po weren't tested."}, "notes": ["Spin–orbit coupling is left out. Where an edge is made of the levels of Br, other than s levels, it can change that carrier's mass severalfold, and the other values change with the mass.", "Masses are in electron masses, at the polar phonons' energy from each band edge, and α is the Fröhlich coupling. The model leaves out short-range forces, which can trap a carrier whatever its α.", "The remaining notes are on the crystal's structure and ground state.", "The gap in r²SCAN is typically 20 to 30% too narrow, by our tests."], "structure": {"cell": {"a": 5.385, "b": 7.536, "c": 6.489, "beta": 93.14}, "sites": [["Li", "2e", 0.0732, 0.25, 0.4226], ["Li", "2e", 0.4007, 0.25, 0.19], ["Li", "4f", 0.3503, 0.5216, 0.6339], ["O", "2e", 0.7543, 0.25, 0.2669], ["O", "4f", 0.2896, 0.0552, 0.3539], ["H", "2e", 0.8351, 0.25, 0.1378], ["H", "4f", 0.1948, 0.5301, 0.272], ["Br", "2e", 0.1704, 0.25, 0.8339]], "relaxed_in": "r²SCAN", "starting_structure": "a measured one from the Crystallography Open Database"}, "values": {"electron_frohlich_coupling": 2.52, "electron_polaron_binding_meV": 153, "electron_polaron_mass_m_e": 0.93, "hole_frohlich_coupling": 8.4, "hole_polaron_binding_meV": null, "hole_polaron_mass_m_e": null, "mean_longitudinal_polar_phonon_meV": 59}, "ground_state": {"method": "r²SCAN", "program": "dft", "energy_above_hull_meV_per_atom": 0, "magnetic_order": "none"}, "notes_on_the_results": {"notes": ["ε∞ is 2.34 and ε₀ is 4.63, and 1/ε∞ − 1/ε₀, as a mean over directions, is 0.212. The longitudinal polar modes that screen most lie between 13 and 94 meV. One mean stands for them only roughly.", "Electrons, at Γ: the conductivity mass is 0.56, and α uses ⟨√m⟩² = 0.55. Summed over the polar modes, α is 2.52, and with a mean phonon of 59 meV the length √(ħ/2mω) is 10.8 Å. The polaron is bound by 153 meV, and its mass is 0.93.", "Holes, at Γ: the conductivity mass is 8.2, and α uses ⟨√m⟩² = 6.1, over 2 bands. Summed over the polar modes, α is 8.40, and with a mean phonon of 59 meV the length √(ħ/2mω) is 3.3 Å. The polaron is bound by 610 meV, and its mass is 390. The bands' mixing, which is left out, would make the polaron heavier. By direction and band, the masses run from about 1.4 to 11 or more, so one mass stands for them only roughly. The polaron's binding and mass count as no value, since so strongly coupled a carrier may well trap itself and hop, which a large polaron's model doesn't describe. Many carriers would lie further from the edge than the band was followed, so the conductivity mass and the polaron's mass are rough.", "Each band within 0.12 eV of an edge is calculated out to 0.4 Å⁻¹ from it, and interpolated smoothly between the calculated directions. The conductivity mass is from the carriers' mean squared speed in those bands, by Boltzmann's weights. Their kT is set to two fifths of the phonons' energy, so that a parabolic band's current would be carried at that energy.", "For the coupling and the range of masses, a band is taken as a parabola in each direction, which understates α and the polaron's mass where it flattens further out. Where it doesn't reach the phonons' energy, the parabola is fitted where it comes nearest to that, and is rough. In the coupling, a split-off band counts by its Boltzmann factor at 300 K, or is left out if it's over 0.04 eV away and flat in some direction. A polaron's mass is the conductivity mass times the factor that Feynman's whole solution gives for the ellipsoid that best fits its band."]}, "run_times": {"this_property": ["r²SCAN DFPT Γ-point phonons, permittivity and Born charges with their ground state (22 atoms, 36 k-points, further k-points of its own for the field's response): 29 s on 16 vCPUs (AMD EPYC).", "r²SCAN single point with band energies (22 atoms, 36 k-points, bands at 105 k-points): 8 s on 16 vCPUs (AMD EPYC).", "Together these used 9.9 vCPU-minutes."]}}